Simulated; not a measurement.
{"formula": "Mg14MnSb", "space_group": "P-6m2", "property": "magnetic ground state among collinear orders", "method": {"name": "r²SCAN", "program": "dft", "known_error": "On metals of V to Ni other than oxides and halides in our tests, it told rightly whether a magnet has a net moment or is an antiferromagnet in 82 of 96, made strong magnets' net moments 14% too large on average, and gave moments to 13 of 22 that have no magnetic order. Its competing phases and elements may have used any of our builds. Put on one zero, their energies agreed within 0.13 meV per atom in nine of ten, but about one magnetic run in fifty ended in another state."}, "notes": ["The moments are spins alone, and a site's is that within a sphere whose radius is about 0.4 of its atom's shortest bond.", "A label such as Mg2 counts that element's sites, in the structure's order.", "The values with spin–orbit coupling rest on a further run, with no atom moved and the spins started along c. All the others leave it out.", "Plain r²SCAN's moments in the antiferromagnetic metals that we tested were about right where the measured ones are large, but 1 to 2 μB too high where those are about 2 μB or less. Plain r²SCAN also gives moments, small or large, to many metals that have no magnetic order."], "caution": "Some of these results are doubtful; see the notes after them.", "values": {"magnetic_order": "antiferromagnetic", "kind_of_order_is_decided_in_this_method": true, "net_moment_μB_per_formula_unit": 0.0, "site_moments_μB": {"Mg2": [0.05, -0.05], "Mg4": [0.03, -0.03], "Mn": [4.26, -4.26]}, "with_spin_orbit": {"sizes_of_spin_moments_μB": {"Mn": 4.21}}, "without_it_on_the_same_k_points": {"sizes_of_spin_moments_μB": {"Mn": 4.21}}, "list_of_orders": [{"order": "the ground state's order (spins opposed in none of the Mn–Mn pairs at 6.31 Å and all at 10.21 Å)", "energy_meV_per_magnetic_atom": -39}, {"order": "spins opposed in 2/3 of the Mn–Mn pairs at 6.31 Å and all at 10.21 Å", "energy_meV_per_magnetic_atom": -32}, {"order": "spins opposed in 2/3 of the Mn–Mn pairs at 6.31 Å and none at 10.21 Å", "energy_meV_per_magnetic_atom": -5.0}, {"order": "parallel spins", "energy_meV_per_magnetic_atom": 0}]}, "structure": {"cell": {"a": 6.311, "c": 10.209}, "sites": [["Mg", "2g", 0, 0, 0.2489], ["Mg", "3j", 0.8329, 0.1671, 0], ["Mg", "3k", 0.8338, 0.1662, 0.5], ["Mg", "6n", 0.4986, 0.5014, 0.2439], ["Mn", "1c", "1/3", "2/3", 0], ["Sb", "1d", "1/3", "2/3", 0.5]], "relaxed_in": "r²SCAN", "starting_structure": "a calculated one from the Alexandria database"}, "ground_state": {"method": "r²SCAN", "program": "dft", "energy_above_hull_meV_per_atom": 69}, "notes_on_the_results": {"notes": ["By their coarse meshes of k-points, the list's energies can be several meV off.", "Spins are parallel out to 6.31 Å, and opposed in all of the Mn–Mn pairs at 10.21 Å and in none at 10.93 Å. The spins form alternating (001) layers, 10.2 Å apart. With its spins parallel, the net moment is 4.08 μB per formula unit, which counts the spin outside the spheres too.", "This is the lowest state found from four collinear starts. The list's distances and energies, per Mn, are from rougher runs with fewer k-points, on the structure relaxed from parallel spins. With the full k-points, and relaxed only where that promised a gain, this state lies 27 meV per Mn below parallel spins. Relaxing this order promised next to no gain, so its structure is the one to which the parallel start relaxed."]}}